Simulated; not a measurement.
{"formula": "Cs2TiGe3O9", "space_group": "P6_3/m", "property": "elastic stiffness", "method": {"name": "r²SCAN, from the stresses under strains of about 1% with the atoms relaxed, at 0 K", "program": "dft", "known_error": "In our tests of r²SCAN on semiconductors and insulators without moments, the bulk modulus was typically 6% from the measured one (167 crystals), and the shear modulus 4%, mostly too high (57)."}, "notes": ["The constants are the independent ones, in Voigt's notation, with x along a and y in the plane of a and b.", "The first three moduli are a polycrystal's, as Hill's means of Reuss's and Voigt's bounds, and they give the sound speeds and the Debye temperature. The hydrostatic bulk modulus is a single crystal's, in the limit of zero pressure. The minimum conductivity is Cahill's estimate of what vibrations alone would carry in the same solid fully disordered, at high temperature, and isn't the crystal's.", "An elastically stable crystal can still have unstable vibrations.", "The remaining notes are on the crystal's structure and ground state.", "In a wide-gap oxide of Ti, V, Nb, Ta, Mo or W, the gap in r²SCAN is typically 0 to 15% below the measured edge of absorption, by our tests."], "values": {"bulk_modulus_GPa": 71.2, "shear_modulus_GPa": 45.8, "young_modulus_GPa": 113, "poisson_ratio": 0.24, "elastically_stable": true, "elastic_constants_GPa": {"C11": 124, "C12": 27.3, "C13": 46.2, "C33": 167, "C44": 42.0}, "density_g_per_cm3": 4.77, "hydrostatic_bulk_modulus_GPa": 69.8, "bulk_modulus_bounds_GPa": [69.8, 72.7], "shear_modulus_bounds_GPa": [45.5, 46.1], "universal_anisotropy_index": 0.1, "bulk_over_shear_modulus": 1.55, "young_moduli_along_x_y_z_GPa": [109, 109, 139], "linear_compressibilities_along_x_y_z_per_TPa": [5.77, 5.77, 2.79], "longitudinal_sound_speed_km_per_s": 5.27, "transverse_sound_speed_km_per_s": 3.1, "mean_sound_speed_km_per_s": 3.44, "debye_temperature_K": 409, "minimum_lattice_thermal_conductivity_W_per_m_K": 1.0}, "structure": {"cell": {"a": 7.219, "c": 10.425}, "sites": [["Cs", "4f", "1/3", "2/3", 0.0573], ["Ti", "2b", 0, 0, 0], ["Ge", "6h", 0.3694, 0.1398, 0.25], ["O", "6h", 0.4948, 0.4226, 0.25], ["O", "12i", 0.0339, 0.7962, 0.6077]], "relaxed_in": "r²SCAN", "starting_structure": "a measured one from the Crystallography Open Database"}, "ground_state": {"method": "r²SCAN", "program": "dft", "energy_above_hull_meV_per_atom": 0, "magnetic_order": "none"}, "run_times": {"this_property": ["r²SCAN relaxation in a fixed cell for the elastic constants, 5 runs (30 atoms, 48 k-points): from 8 s (2 steps) to 33 s (5 steps) on 16 vCPUs (AMD EPYC), summing to 99 s."]}}